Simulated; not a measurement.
{"formula": "RbTl5Br6", "space_group": "C2/m", "property": "electric field gradients and quadrupole couplings", "method": {"name": "r²SCAN+rVV10", "program": "dft", "known_error": "In our tests on 74 crystals, 83 quadrupole couplings of various elements lay typically 10% from the measured ones, and within 25% four times in five, though small ones can be far off."}, "notes": ["The gradients are for atoms at rest. Vzz is the tensor's principal value of largest size. A coupling is the size of eQVzz/h, for the isotope's tabulated quadrupole moment Q (Stone, IAEA, INDC(NDS)-0833, 2021). A site's number counts its element's sites in the structure's order.", "Spin–orbit coupling is left out, which can move the gradients at and beside Tl. In our tests it moved some heavy elements' by next to nothing, and Bi's in Bi₂Se₃ by over half.", "We haven't compared a gradient at Tl1, Tl2 and Tl3 with measurement, so the known error doesn't cover it.", "The remaining notes are on the crystal's structure and ground state.", "Without spin–orbit coupling, the gap in r²SCAN+rVV10 of a halide of Tl or Pb is typically about 10% too narrow.", "With spin–orbit coupling a gap in r²SCAN+rVV10 is usually too narrow, so it needn't be nearer the real one than the gap without."], "caution": "Some of these results are doubtful; see the notes after them.", "values": {"sites": {"Rb": {"Vzz_1e21_V_per_m2": -0.24, "asymmetry": 0.12, "isotope": "87Rb", "quadrupole_coupling_size_MHz": 0.788, "highest_NQR_line_MHz": 0.395}, "Tl1": {"Vzz_1e21_V_per_m2": 0.91, "asymmetry": 0.35}, "Tl2": {"Vzz_1e21_V_per_m2": 0.51, "asymmetry": 0.94}, "Tl3": {"Vzz_1e21_V_per_m2": 0.47, "asymmetry": 0.86}, "Br1": {"Vzz_1e21_V_per_m2": -3.0, "asymmetry": 0.06, "Vzz_axis": "along its bonds to Rb and Tl", "isotope": "79Br", "quadrupole_coupling_size_MHz": 22.4, "highest_NQR_line_MHz": 11.2}, "Br2": {"Vzz_1e21_V_per_m2": -2.84, "asymmetry": 0.08, "Vzz_axis": "along its bonds to Rb and Tl", "isotope": "79Br", "quadrupole_coupling_size_MHz": 21.2, "highest_NQR_line_MHz": 10.6}}}, "structure": {"cell": {"a": 8.134, "b": 14.083, "c": 8.135, "beta": 109.46}, "sites": [["Rb", "2a", 0, 0, 0], ["Tl", "2d", 0, 0.5, 0.5], ["Tl", "4g", 0, 0.3326, 0], ["Tl", "4h", 0, 0.165, 0.5], ["Br", "4i", 0.2558, 0, 0.7509], ["Br", "8j", 0.2462, 0.331, 0.7466]], "relaxed_in": "r²SCAN+rVV10", "starting_structure": "a calculated one from the Alexandria database"}, "ground_state": {"method": "r²SCAN+rVV10", "program": "dft", "energy_above_hull_meV_per_atom": 30, "magnetic_order": "none"}, "notes_on_the_results": {"notes": ["By Löwdin's projections, Br1's p orbital along the axis of Vzz holds 1.85 electrons, and the two across it 1.79 each on average; Br2's p orbital along the axis of Vzz holds 1.85 electrons, and the two across it 1.79 each on average. These counts move charge from anions to cations, so they compare only between sites with like neighbours, and to about 0.03 electron. In our tests an imbalance of under 0.2 electron followed the gradient poorly.", "Where the asymmetry is near 1, Vzz's sign and axis say little."]}, "run_times": {"this_property": ["r²SCAN+rVV10 single point with electric field gradients (12 atoms, 100 k-points): 6 s on 16 vCPUs (AMD EPYC).", "r²SCAN+rVV10 single point (12 atoms, 100 k-points): 7 s on 16 vCPUs (AMD EPYC).", "Together these used 3.5 vCPU-minutes."]}}